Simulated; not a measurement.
{"formula": "K2Ca(SO4)2", "space_group": "R-3m", "property": "orbital make-up of the electronic states", "method": {"name": "r²SCAN, with Löwdin's projections of the states", "program": "our DFT code", "known_error": "In our tests on 61 crystals, our DFT code and VASP agreed within 0.05 eV on a centre and 1 point on a share nine times in ten, but another choice of orbitals often changes a share by 10 to 60% of itself, and typically moves a centre by 0.1 eV, or by 0.3 for an early metal's d and 0.7 for a metal's p."}, "notes": ["Our DFT code projects the states on free atoms' orbitals, made orthogonal by Löwdin's method, and our own script averages over energy, so counts and shares are approximate.", "A shell's centre is the mean energy of the middle 80% of its filled states, over all its element's atoms, and its marks are the means around their 10% and 90% points. Its count includes its share of the bonds, so a formally empty shell has one too.", "What a shell has below the lowest energy that is counted, as in the 2s bands of N, O and F, is left out, so its count can be short.", "Energies are from the valence-band top, and states are counted down to −12 eV, or −17 for K 3p. A shell may have gaps between its marks, so its centre is a mean and needn't be a level. Weight in a distant band can pull a mark far out, and the centre too.", "The shares of the highest filled and the lowest empty state are means over any states that are degenerate with them. Those within 0.3 eV can differ, since a flatter band nearby can outweigh that state.", "The empty d shell of Ca is projected on for the shares, and not for the counts.", "The d shell of Ca is wide enough to take in part of the neighbours' states, so its weight in the filled states can be too high.", "The remaining notes are on the crystal's structure and ground state.", "The gap in r²SCAN is typically 20 to 30% too narrow, by our tests."], "caution": "Some of these results are doubtful; see the notes after them.", "structure": {"cell": {"a": 5.382, "c": 20.473}, "sites": [["K", "6c", 0, 0, 0.199], ["Ca", "3a", 0, 0, 0], ["S", "6c", 0, 0, 0.3971], ["O", "6c", 0, 0, 0.3254], ["O", "18h", 0.1505, 0.8495, 0.5786]], "relaxed_in": "r²SCAN", "starting_structure": "a calculated one, made by putting other elements into a structure from the Materials Project or the Crystallography Open Database and relaxing it with the learned potential PET-OMat"}, "values": {"filled_shells": {"K 3p": {"electrons_per_atom": 6.0, "centre_eV": -10.95, "lower_mark_eV": -11.2, "upper_mark_eV": -10.6}, "S 3p": {"electrons_per_atom": 1.2, "centre_eV": -5.78, "lower_mark_eV": -6.2, "upper_mark_eV": -4.4}, "O 2p": {"electrons_per_atom": 5.0, "centre_eV": -2.53, "lower_mark_eV": -6.3, "upper_mark_eV": -0.2}}, "shares_within_0.3_eV_of_the_valence_band_top_percent": {"O 2p": 98, "the rest": 1}, "shares_within_0.3_eV_of_the_conduction_band_bottom_percent": {"Ca 3d": 55, "O 2p": 2, "S 3p": 1, "the rest": 42}, "shares_of_the_highest_filled_state_percent": {"O 2p": 99, "the rest": 1}, "shares_of_the_lowest_empty_state_percent": {"Ca 3d": 31, "O 2p": 1, "the rest": 68}}, "ground_state": {"method": "r²SCAN", "program": "our DFT code", "energy_above_hull_meV_per_atom": 4, "magnetic_order": "none"}, "notes_on_the_results": {"notes": ["The highest energy at which K 3p holds most of the states is −10.64 eV, and the next band begins 1.65 eV above that.", "The rest of the states lies in shells that aren't named, such as most elements' outer s, or in no orbital, as between the atoms. At the conduction-band bottom it is so large that the named shells are a poor description. Most metals' empty p shells aren't projected on, so their neighbours' counts and shares take in part of that weight."]}, "run_times": {"this_property": ["Our DFT code, r²SCAN single point with density of states, 2 runs (13 atoms, 6×6×6 k-mesh, 12×12×12 k-mesh for the density of states): 16 to 22 s each on 16 vCPUs (Intel Xeon).", "Of these, the runs added for the analysis of the shells (methods run: r²SCAN) used 5.9 vCPU-minutes.", "Of these, the runs added for the analysis of the band edges (methods run: r²SCAN) used 4.3 vCPU-minutes.", "A calculation may also rest on runs that weren't added for it."]}}